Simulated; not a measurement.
{"formula": "In5Se5Br", "space_group": "Pmn2_1", "property": "refractive index and optical absorption", "method": {"name": "r²SCAN+rVV10 by independent particles, moved to HSE06's gap, without excitons, local fields, phonons or spin–orbit coupling", "program": "dft", "known_error": "In our tests on 54 crystals with direct gaps over 1.2 eV, it missed the refractive index measured below the gap by 3% on average, while Abbe numbers were about a quarter too high, and absorption near the edge was often only half the measured."}, "notes": ["The onsets share the error of HSE06's gap. In our tests on 150 semiconductors to which it gave 1 to 4 eV, HSE06 missed the measured gap by 0.3 eV on average, and was up to about 1 eV too narrow in ionic ones.", "Coordinates of k are in the reciprocal axes of the conventional cell."], "caution": "Some of these results are doubtful; see the notes after them.", "structure": {"cell": {"a": 4.099, "b": 9.35, "c": 15.355}, "sites": [["In", "2a", 0, 0.0234, 0], ["In", "2a", 0, 0.3083, 0.0483], ["In", "2a", 0, 0.3921, 0.6511], ["In", "2a", 0, 0.6459, 0.8538], ["In", "2a", 0, 0.8961, 0.2701], ["Se", "2a", 0, 0.075, 0.406], ["Se", "2a", 0, 0.2744, 0.8151], ["Se", "2a", 0, 0.4285, 0.2054], ["Se", "2a", 0, 0.5308, 0.4944], ["Se", "2a", 0, 0.7955, 0.1055], ["Br", "2a", 0, 0.9067, 0.7034]], "relaxed_in": "r²SCAN+rVV10", "starting_structure": "a measured one from the Crystallography Open Database"}, "values": {"refractive_index_at_long_wavelengths": 3.01, "electronic_permittivity": 9.06, "refractive_index_at_589_nm": 3.47, "refractive_index_at_589_nm_by_polarisation": {"along a": 3.53, "along b": 3.52, "along c": 3.36}, "birefringence_at_long_wavelengths": 0.099, "birefringence_at_589_nm": 0.173, "abbe_number": null, "onset_of_direct_absorption_at_1_per_μm_eV": 1.34, "onset_above_band_gap_eV": 0.14, "onset_of_direct_absorption_at_10_per_μm_eV": 2.41, "direct_absorption_at_589_nm_per_μm": 4.7, "efficiency_of_an_ideal_solar_cell_0.5_μm_thick_by_direct_absorption_percent": 27.9}, "ground_state": {"method": "r²SCAN+rVV10", "program": "dft", "energy_above_hull_meV_per_atom": 12, "magnetic_order": "none"}, "notes_on_the_results": {"notes": ["Every transition is moved up by 0.31 eV, which makes the least direct gap 1.33 eV, as in HSE06. The band gap in HSE06 is 1.20 eV, and without phonons nothing is absorbed between the two.", "The transition across r²SCAN+rVV10's least direct gap, at a point near k = (0, 0.22, 0.25), is weak: its Kane energy 2|p|²/m is 0.36 eV, as a mean over polarisations (0.00 along a, 0.38 along b and 0.71 along c). The first transition at that point whose mean Kane energy is 1 eV or more lies 1.37 eV higher.", "Some polarisation reaches 1 per μm at 1.33 eV, and at 1.52 eV all of them do, a spread of 0.19 eV. By axis, it is first reached at 1.52 eV along a, 1.33 eV along b and 1.33 eV along c.", "Up to 8 eV, the mean ε₂, smoothed by 0.1 eV, has a peak of 12 at 4.4 eV.", "Light of 589 nm lies above the direct gap, so the index there is the real part of a complex one, which we haven't tested and which can change fast with the wavelength. The mean index rises by 0.4178 from 656 to 486 nm, for an Abbe number of 5.9, which doesn't count, since the crystal absorbs at or near those wavelengths.", "Sunlight (AM1.5G) offers 40.1 mA/cm² above the band gap of 1.20 eV, of which a film 500 nm thick on a mirror, with no reflection at its front, absorbs 33.7 by direct transitions. With only the radiative loss of a perfect absorber with that gap, a film's efficiency would be 27.9%.", "Spin–orbit coupling, which is left out, narrows the band gap by 0.05 eV, and may move the onsets by as much.", "The remaining notes are on the crystal's structure and ground state.", "At its size, the gap in r²SCAN+rVV10 is typically 20 to 40% too narrow, by our tests, and can be under half the real one."]}, "run_times": {"this_property": ["HSE06 single point with band energies (22 atoms, 30 k-points, bands at 7 k-points): 76 s on 32 vCPUs (AMD EPYC).", "r²SCAN+rVV10 single point with independent-particle optics (22 atoms, 60 k-points, 30-point k-mesh for the optics, 258 bands, k·p interpolation between the k-points): 66 s on 16 vCPUs (AMD EPYC).", "r²SCAN+rVV10 single point with independent-particle optics (22 atoms, 60 k-points, 1 k-point for the optics, 34 empty bands): 47 s on 16 vCPUs (AMD EPYC).", "Together these used 71 vCPU-minutes."]}}